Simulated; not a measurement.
{"formula": "Cs2CeAg2Se4", "space_group": "C2/m", "property": "effective masses", "method": {"name": "r²SCAN+rVV10 without spin–orbit coupling or phonons, as the bare bands' conductivity masses, averaged over each edge's carriers at 300 K", "program": "The DFT code and BoltzTraP2 26.3.1"}, "notes": ["A carrier's mass is the harmonic mean over directions.", "The distance to the next band is the least at one k-point, among the states within 0.1 eV of the edge.", "Values are capped at 50 mₑ. A heavier mass is only rough, and the interpolation's noise can make it far too light.", "Coordinates of k are in the reciprocal axes of the conventional cell.", "The remaining notes are on the crystal's structure and ground state.", "r²SCAN leaves the 4f electron of trivalent Ce at the Fermi level, which can make an insulator a metal. A partly filled 4f shell has several states in r²SCAN, and a calculation can end in one that is up to 0.1 eV per atom above the lowest.", "r²SCAN+rVV10 puts Cu's and Ag's filled d levels too high, so such a compound's gap is typically 0.6 to 1.1 eV too narrow, and can close."], "caution": "Some of these results are doubtful; see the notes after them.", "values": {"electron_mass_mₑ": 26, "electron_masses_by_direction_mₑ": {"along b": 8.8, "at 9° from c": "over 50", "at 9° from the normal to the bc plane": "over 50"}, "electron_density_of_states_mass_mₑ": 26, "effective_density_of_conduction_states_at_300_K_per_cm3": 3.3e+21, "conduction_bottom_at": "zone-boundary point k = (0.5, 0.5, 0)", "distance_to_the_next_conduction_band_eV": 0.01, "hole_mass_mₑ": 1.4, "hole_masses_by_direction_mₑ": {"along b": 0.5, "along a": 5.4, "normal to the ab plane": "over 50"}, "hole_density_of_states_mass_mₑ": 3.9, "effective_density_of_valence_states_at_300_K_per_cm3": 1.9e+20, "valence_top_at": "zone-boundary point k = (0, 0, 0.5)", "distance_to_the_next_valence_band_eV": 0.24}, "structure": {"cell": {"a": 15.595, "b": 4.309, "c": 8.402, "beta": 108.58}, "sites": [["Cs", "4i", 0.1358, 0, 0.5674], ["Ag", "4i", 0.319, 0, 0.0174], ["Ce", "2a", 0, 0, 0], ["Se", "4i", 0.1903, 0, 0.1785], ["Se", "4i", 0.4871, 0, 0.2244]], "relaxed_in": "r²SCAN+rVV10", "starting_structure": "a calculated one from the Alexandria database"}, "ground_state": {"method": "r²SCAN+rVV10", "program": "dft", "energy_above_hull_meV_per_atom": 0, "magnetic_order": "none"}, "notes_on_the_results": {"notes": ["Electrons, whose edge lies at the zone-boundary point k = (0.5, 0.5, 0): 8.76 mₑ along b, 1100 at 9° from c and 3100 at 9° from the normal to the bc plane, with a harmonic mean of 26.0. Their density-of-states mass, with all bands and valleys, is 25.9 mₑ. At the edge's own wavevector, the next band lies 0.02 eV higher. Among the states within 0.1 eV of the edge, that vertical distance falls to about 0.01 eV.", "Holes, whose edge lies at the zone-boundary point k = (0, 0, 0.5): 0.50 mₑ along b, 5.41 along a and 1000 normal to the ab plane, with a harmonic mean of 1.36. Their density-of-states mass, with all bands and valleys, is 3.87 mₑ. At the edge's own wavevector, the next band lies 0.47 eV lower. Among the states within 0.1 eV of the edge, that vertical distance falls to about 0.24 eV.", "HSE06 puts the valence top at Γ, so the holes' masses may differ from these.", "With spin–orbit coupling the valence top is at Γ, so the holes' masses may differ from these.", "The gap of these bands, 0.43 eV, is well under HSE06's with spin–orbit coupling, 1.07, so their edges may be other states than the real ones, or have other shapes.", "The conduction band may be cerium's 4f, which r²SCAN misplaces.", "The remaining notes are on the crystal's structure and ground state.", "Its Ce comes out tetravalent, with no moment, which is doubtful in a compound without N, O, F or Cl: in our tests Ce was trivalent in all 30 such compounds that had a gap and a measured structure, though most of their formulas ask for that. So the real crystal, if it exists, may have moments on Ce, and then a narrower gap or none, whatever the method's usual error."], "on_the_method": {"known_error": "We have no test on bands as narrow as its electrons', whose masses depend strongly on the functional, and whose real carriers often hop as small polarons."}}, "run_times": {"this_property": ["r²SCAN+rVV10 single point with band energies, 5 runs (9 atoms, 96 k-points): from 7 s (bands at 58 k-points) to 26 s (bands at 320 k-points) on 16 vCPUs (AMD EPYC), summing to 1.7 min.", "r²SCAN+rVV10 single point with band energies (9 atoms, 96 k-points, bands at 1 k-point): 21 s on 4 vCPUs (Intel Xeon).", "BoltzTraP2, band interpolation and Boltzmann transport (9 atoms, 9 bands, 566 irreducible k-points): 7 s on 4 vCPUs (Intel Xeon).", "Together these used 29 vCPU-minutes."]}}